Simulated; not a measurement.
{"defect": "O in place of N", "place": "0.4 Å into the amorphous Si₃N₄ from interface 2, Si₃N₄ under SiO₂", "stack": "SiO₂ on Si₃N₄", "series": ["O on the N site of amorphous Si₃N₄ in a stack of SiO₂ on Si₃N₄, by its depth at interface 2, Si₃N₄ under SiO₂"], "model": "The clean cell has 264 atoms and is 11.3 × 11.3 Å in the plane. It repeats 14 Å of amorphous Si₃N₄ and 12 Å of amorphous SiO₂, with no vacuum. The two glasses are one small, fully bonded network, of about 2.8 g/cm³ in the nitride and 2.3 in the oxide. 7% of the nitride's atoms are H, which its band edges and permittivity leave out. The cell is one of 48 networks that were annealed by switching bonds under a model of springs, with 11 H atoms on chosen sorts of site. The learned potential PET-MAD relaxed the lowest, and r²SCAN chose among eight for a low energy, a clean gap and a usual density. The cell was aged until 47 anneals and pushes with PET-MAD proposed nothing that r²SCAN put 0.01 eV lower. r²SCAN then relaxed its atoms and its period. A real interface has many local structures, and this is only one.", "method": "Plane-wave PAW DFT in our DFT code, with waves that fade out about a cutoff of 510 eV and end at 561, the one k-point (¼, ¼, ¼) and 0.01 eV of Gaussian smearing. The meta-GGA r²SCAN and the screened hybrid HSE06 each relaxed all the atoms, at a fixed lattice. The learned potential PET-MAD, which knows no charge, relaxed 98 starts near this site and proposed 12 forms. Rough neutral single points, and then the relaxed states' orbitals, suggested which charges could be stable with the Fermi level between about -1.6 and 5.1 eV on HSE06's scale below. No charge past ±4 was tried, nor past ±2 in a cell that differs from the clean one only by an O atom or an added H. r²SCAN relaxed the likeliest forms, and some that were built by rule, with the charge +1 or 0. In each charge that it held, it also relaxed any new form among the lowest two that another learned potential found from those forms and 32 or more distortions. That search had two rounds, whose starts and forms are counted together, repeats included. The second had more and other distortions, and handed up to twice as many forms to r²SCAN. HSE06 relaxed the lowest of them and further starts, with the charge +1. Each charge's lowest state was then solved again, in every functional, with a free spin and a search for lower electronic states. A charge counts only if it stays at the defect. Its periodic images are removed by this study's own solution of Komsa and Pasquarello's model, with a Gaussian charge and a fitted dipole between layers of calculated permittivity, lined up at the far atoms. As a check, HSE06 relaxed each state again in a cell of twice the area, without that search. A layer's band edges are calculated apart, in the same functional on a k-mesh, and lined up by the potential at its inner atoms. They are the bulk material's, and lack a thin layer's confinement, though a monolayer's are those of the lone sheet. A crystal's have r²SCAN's shift from spin–orbit coupling, which nothing else has, and a glass's lie in the tails of its bands. No energy has vibrations or temperature.", "known_errors": "Against 10 measured levels of dangling bonds at Si and SiC under SiO₂, HSE06 was 0.58 eV off on average (28% of the gap). That failed our check, as it did no better between like cases than predicting no change. On Si its +1/0 levels were on average 0.31 eV too low (28%), and its 0/−1 levels 0.13 eV too high (12%). On SiC those of a C adatom over a second-layer C, which may not be the measured centre, were 2.01 eV too high (62%). Against 46 measured levels of main-group defects in bulk crystals, placed in the middle of such stacks' channels, HSE06 gave a value for 43, and was 0.13 eV off on average (7% of the gap). That missed our marks, but beat predicting no change between like cases. Against 24 measured levels of transition metals placed likewise, HSE06 was 0.18 eV off on average (13% of the gap). That passed our check. Against 9 measured levels in insulators, which are less surely assigned, HSE06 gave a value for 7, and was 0.54 eV off on average (8% of the insulator's calculated gap), mostly too low. That missed our marks, but beat predicting no change between like cases. Against 36 measured valence offsets at insulators, HSE06 was 0.73 eV off on average (36% of their size), mostly too low. That missed our marks, but beat predicting no change between like cases. HSE06's isotropic hyperfine couplings were a median of 22% from 9 measured ones. That missed our marks, but beat predicting no change between like cases. This stack's HSE06 barrier for holes from amorphous Si₃N₄ into amorphous SiO₂, as a mean over its interfaces, is 0.28 eV (11%) under one laboratory's measurement. At the nitride's K centre (a dangling bond on Si with three N behind it), HSE06 had the neutral's spin on that Si, as measured, at 6 of 6 sites, and the measured negative U at 2 of 6 sites (with no value at 1). The mean of its two levels was 1.22 eV too low (27% of the gap). This is no independent check. A 4×4 k-mesh moved r²SCAN's formation energies of seven defects by up to 0.03 eV (about 1%) in a stack on Si that is 12 Å wide, and a Si vacancy's by 0.18 eV (about 5%) in one of 11 Å. The search for forms had one round unless the method says two, and it can miss a lower one, above all in a glass. After one round, a harder search put some charge over 0.1 eV lower in r²SCAN in 18 of 70 random defects, by 0.55 eV on average (19% of those formation energies) and up to 1.3. After two, a third round did so in 8 of 50 others, by 0.47 eV on average (23% of those formation energies) and up to 1.0. A state with fewer than two unpaired electrons had our DFT code's light search for lower electronic states, and its standard one lowered none of 180 such states. In 139 defects, VASP's r²SCAN levels on the same structures differed by 0.02 eV on average (0.8% of the first layer's HSE06 gap).", "notes": ["Other charges were tried only in r²SCAN, which gave none that HSE06 took up. This cell can't show a shallow level."], "conventions": "Edges, levels and orbitals count from each functional's own valence edge of amorphous Si₃N₄, where that layer comes nearest to the defect. A formation energy has the Fermi level there, and exchanges atoms with O₂ molecules and N₂ molecules. Atoms keep their numbers in the clean stack. The near atoms' places count from the defect's centre, with z across the layers. Each is at its periodic image nearest that, so a bond may cross the cell's edge. An IAO charge is an atom's charge in our DFT code's intrinsic atomic orbitals.", "the_site_in_the_clean_stack_in_HSE06": {"atoms": [{"atom": "N20", "bonds_angstrom": ["Si 1.677", "Si 1.688", "Si 1.709"], "bond_angles_degrees": [108.4, 123.6, 127.5], "iao_charge": -1.15}]}, "band_edges_eV": {"HSE06": {"amorphous Si₃N₄": {"valence": 0.0, "conduction": 4.44}, "amorphous SiO₂": {"valence": -2.33, "conduction": 5.14}}, "HISS": {"amorphous Si₃N₄": {"valence": 0.0, "conduction": 5.27}, "amorphous SiO₂": {"valence": -2.54, "conduction": 6.0}}, "TASK": {"amorphous Si₃N₄": {"valence": 0.0, "conduction": 4.51}, "amorphous SiO₂": {"valence": -2.29, "conduction": 6.21}}, "r²SCAN": {"amorphous Si₃N₄": {"valence": 0.0, "conduction": 3.55}, "amorphous SiO₂": {"valence": -2.11, "conduction": 4.26}}}, "lowest held charges as the Fermi level rises through the gap of amorphous Si₃N₄": {"HSE06": ["+1"], "HISS": ["+1"], "TASK": ["+1"], "r²SCAN": ["+1"]}, "charge_states": [{"charge": "+1", "formation_energy_eV": {"HSE06": -3.71, "HISS": -4.21, "r²SCAN": -3.12}, "in_HSE06": {"net_spin_moment_mu_B": 0, "atoms": [{"atom": "O265", "bonds_angstrom": {"Si177": 1.606, "Si179": 1.615}, "bond_angles_degrees": [114.6], "iao_charge": -0.89}], "new_bonds_angstrom": {"Si153–O204": 1.76, "Si177–O265": 1.61, "Si179–O265": 1.61}, "largest_move_of_a_host_atom_angstrom": {"within 5 Å": 1.13, "beyond": 0.41}, "included_correction_for_periodic_images_eV": 0.08, "near_atoms_angstrom": {"O265": [0.0, 0.0, 0.0], "Si177": [-0.26, -0.47, 1.51], "Si179": [-0.77, 1.35, -0.43], "O228": [-0.55, 1.46, -2.01], "N41": [0.93, -1.67, 1.75], "O238": [1.85, -0.25, -1.83], "N57": [-1.86, -1.12, 1.53], "N29": [-2.39, 1.23, -0.01], "N47": [-0.13, 2.68, 0.44], "N24": [-0.32, 0.92, 2.63], "N18": [2.36, 1.7, 0.38], "Si180": [2.84, 0.44, -0.67], "Si153": [1.34, -1.76, -2.01], "O231": [-0.18, -2.3, -2.09], "Si132": [-3.09, -0.02, 0.97], "O261": [3.17, -0.76, 0.37], "Si140": [-0.49, 2.58, 2.15]}}, "change of HSE06's formation energy in a cell of twice the area, eV": 0.12, "higher_forms_without_the_electronic_search": {"r²SCAN": [{"eV_higher": 0.47, "net_spin_moment_mu_B": 0, "new_bonds_angstrom": {"Si153–O265": 1.79, "Si177–O265": 1.71, "Si179–O265": 1.73}}]}}], "to_add_to_HSE06's_formation_energies_eV": {"with N from amorphous Si₃N₄ that is in equilibrium with the element Si": -1.57, "with O from amorphous SiO₂ that is in equilibrium with the element Si": 4.29}, "charges_tried_and_not_held": {"r²SCAN": {"0": "the charge or a change of bonds went elsewhere in the stack"}}, "agreement_of_the_functionals": {"formation_energies_of_one_sign": "1 of 1"}, "run_times": ["r²SCAN relaxation in our DFT code, 5 runs (264 atoms): 37 to 306 s each on 16 vCPUs (AMD EPYC, Intel Xeon).", "search of the defect's forms with the learned potential PET-MAD, 2 runs (264 atoms): 318 to 438 s each on 16 vCPUs (AMD EPYC, Intel Xeon).", "r²SCAN single point with a search for lower states in our DFT code (264 atoms): 89 s on 16 vCPUs (AMD EPYC).", "r²SCAN rough single points on the proposed forms in our DFT code, 4 runs (264 atoms): 61 to 138 s each on 16 vCPUs (AMD EPYC, Intel Xeon 6975P-C).", "relaxations with a learned potential, and not DFT, 2 runs (264 atoms): 7 to 8 s each on one shared H100.", "r²SCAN single point with a search for lower states in our DFT code (264 atoms): 11 s on one H100.", "r²SCAN relaxation in our DFT code, 2 runs (264 atoms): 10 s each on one H100.", "HSE06 relaxation in our DFT code (264 atoms): 22 s on one H200.", "HSE06 single point with a search for lower states in our DFT code (264 atoms): 29 s on one H200.", "HSE06 relaxation in our DFT code (264 atoms): 436 s on 16 vCPUs (Intel Xeon).", "HSE06 single point with a search for lower states in our DFT code (264 atoms): 380 s on 32 vCPUs (AMD EPYC).", "HISS single point with a search for lower states in our DFT code (264 atoms): 1,215 s on 32 vCPUs (Intel Xeon).", "HISS single point with a search for lower states in our DFT code (264 atoms): 62 s on one H200.", "TASK single point with a search for lower states in our DFT code, 2 runs (264 atoms): 92 to 107 s each on 16 vCPUs (AMD EPYC).", "HSE06 relaxation in our DFT code (528 atoms): 490 s on 60 vCPUs (Intel Xeon).", "HSE06 relaxation in our DFT code (528 atoms): 32 s on one H100."]}